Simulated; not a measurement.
{"formula": "La3Ir2Ge3", "space_group": "Cmcm", "property": "relaxed structure and formation energy", "method": {"name": "r²SCAN", "program": "dft", "known_error": "On alloys and other crystals with few anions or none in our tests, it missed measured formation enthalpies by 0.05 eV per atom and volumes by 1.5% on average. Its competing phases and elements may have used any of our builds. Put on one zero, their energies agreed within 0.13 meV per atom in nine of ten, but about one magnetic run in fifty ended in another state."}, "notes": ["A learned potential took the relaxation's first steps, and DFT finished it. No distortion of lower symmetry was looked for, except any that an order of spins or orbitals brings, so the crystal may be unstable against one.", "The values with spin–orbit coupling rest on a further run, with no atom moved. All the others leave it out.", "The hull is built from a list of measured and predicted phases of these elements, in the same method. Most of those were relaxed by a learned potential and then loosely by DFT, which in a few left the potential's cell as it was.", "In our tests the cohesive energies of 22 transition metals missed by 0.4 eV per atom on average, and a compound carries its elements' errors in proportion.", "The states at the Fermi level are averaged over about 0.1 eV.", "A label such as La1 counts that element's sites, in the structure's order.", "The formation energy is relative to double hcp La, fcc Ir and diamond Ge.", "Our list of phases has no other structure of this formula, so none was compared."], "values": {"formation_energy_eV_per_atom": -0.911, "energy_above_hull_meV_per_atom": 37, "cohesive_energy_eV_per_atom": 5.62, "band_gap_eV": 0.0, "states_at_fermi_level_per_eV_per_atom": 0.64, "unenhanced_sommerfeld_coefficient_mJ_per_K2_per_mol_of_atoms": 1.51, "density_g_per_cm3": 9.17, "volume_Å3_per_atom": 23.07, "magnetic_order": "none", "formation_energy_with_spin_orbit_eV_per_atom": -0.913, "band_gap_with_spin_orbit_eV": 0.0, "states_at_fermi_level_with_spin_orbit_per_eV_per_atom": 0.65, "dimensions_of_bonding": 3, "is_polar": false, "nearest_neighbours_Å": {"Ir–Ge": 2.5, "La–Ge": 3.12}, "neighbours": {"La1": "5 Ge (2 at 3.12, 2 at 3.20 and 1 at 3.45 Å), 4 Ir at 3.14 Å and 6 La (2 at 3.82 and 4 at 3.98 Å)", "La2": "7 Ge at 3.16 to 3.52 Å, 4 Ir (2 at 3.24, 1 at 3.28 and 1 at 3.55 Å) and 4 La (1 at 3.60, 1 at 3.82 and 2 at 3.98 Å)", "Ir": "4 Ge (2 at 2.50 and 2 at 2.63 Å) and 6 La at 3.14 to 3.55 Å", "Ge1": "2 Ir at 2.63 Å (110° apart) and 7 La (2 at 3.12, 4 at 3.19 and 1 at 3.45 Å)", "Ge2": "3 Ir (2 at 2.50 and 1 at 2.63 Å), 6 La at 3.16 to 3.52 Å and 2 Ge at 3.30 Å"}, "shortest_distances_of_other_pairs_Å": {"Ir–Ir": 3.94}, "lowest_mixture_of_other_formulas": [{"formula": "LaIrGe", "space_group": "P2_13", "share_of_atoms": 0.675, "formation_energy_eV_per_atom": -0.943, "structure_is_by_analogy": true}, {"formula": "La4Ge3", "space_group": "I-43d", "share_of_atoms": 0.175, "formation_energy_eV_per_atom": -0.974, "structure_is_by_analogy": true}, {"formula": "La2IrGe3", "space_group": "P6/mmm", "share_of_atoms": 0.15, "formation_energy_eV_per_atom": -0.936, "structure_is_by_analogy": true}], "energy_above_that_mixture_meV_per_atom": 37}, "structure": {"cell": {"a": 4.328, "b": 11.377, "c": 14.993}, "sites": [["La", "4c", 0, 0.1486, 0.25], ["La", "8f", 0, 0.4252, 0.1059], ["Ir", "8f", 0, 0.2867, 0.606], ["Ge", "4c", 0, 0.8456, 0.25], ["Ge", "8f", 0, 0.1516, 0.0364]], "relaxed_in": "r²SCAN", "before_relaxation": {"source": "a calculated one from the Alexandria database", "space_group": "Cmcm", "cell": {"a": 4.365, "b": 11.295, "c": 15.036}, "sites": [["La", "4c", 0, 0.147, 0.25], ["La", "8f", 0, 0.4238, 0.1071], ["Ir", "8f", 0, 0.2896, 0.6061], ["Ge", "4c", 0, 0.8449, 0.25], ["Ge", "8f", 0, 0.1466, 0.0357]]}}, "notes_on_the_results": {"notes": ["The relaxed crystal is itself among the listed phases, one built by analogy with a form of Tb₃Ir₂Ge₃.", "No lower state came from starting with parallel or opposed spins."]}, "run_times": {"relaxation_and_ground_state": ["The learned potential PET-MAD, first guess at the structure, which DFT may not use (16 atoms): 16 s on 4 vCPUs (AMD EPYC).", "r²SCAN single point, 2 runs (16 atoms): 19 s (96 k-points, light settings) and 29 s (24 k-points, spin-polarised) on 4 vCPUs (AMD EPYC).", "r²SCAN single point, 9 runs: from 9 s (16 atoms, 96 k-points, spin-polarised, light settings) to 31 s (32 atoms, 48 k-points, spin-polarised, light settings) on 16 vCPUs (AMD EPYC), summing to 2.9 min.", "r²SCAN relaxation, 2 runs (16 atoms): 21 s (120 k-points, 6 steps) and 31 s (288 k-points, 5 steps) on 16 vCPUs (AMD EPYC).", "r²SCAN single point with band energies (16 atoms, 180 k-points, bands at 150 k-points): 37 s on 16 vCPUs (AMD EPYC).", "r²SCAN single point with density of states (16 atoms, 54 k-points, 432-point k-mesh for the density of states): 17 s on 16 vCPUs (AMD EPYC).", "r²SCAN+SOC single point with density of states (16 atoms, 54 k-points, 432-point k-mesh for the density of states): 70 s on 16 vCPUs (AMD EPYC).", "Together these used 97 vCPU-minutes."]}}